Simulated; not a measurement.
{"material": "amorphous SiO₂/largely crystalline HfO₂ with an oxide layer of 50% Dy and 50% Gd, at 3.6×10¹⁴ cations/cm²", "family": "thinner and thicker dipole layers between amorphous silica and largely crystalline hafnia", "design": {"dopant": "Dy", "codopant": "Gd", "share": 50, "cations": 4}, "added_cations_1e14_per_cm2": {"Dy": 1.81, "Gd": 1.81}, "method": "Learned potentials made this structure. NEP89 quenched the two films, and PET-MAD relaxed them, and then, with every mass set to 25 u, melted the middle of the stack at 5000 K, held it at 3200 K for 4.5 ps, cooled it to 1400 K in 9 ps and then to 100 K, and relaxed it. r²SCAN in VASP at 420 eV (PAW, Γ point, dipole correction) then relaxed it for up to 12 steps, towards 0.12 eV/Å. Atoms tagged 0 stayed where the potentials put them, and those tagged 2 moved as one body. A threshold shift is the vacuum step of a blank, which is the same stack with a layer of HfO₂, less this stack's. The learned potential is poor for open 4f shells, so it melted Y in place of Dy, and only the DFT relaxation tells the two apart. There Dy is trivalent, with its 4f electrons held in the core, so their levels are left out of the gap. The learned potential is poor for open 4f shells, so it melted Y in place of Gd, and only the DFT relaxation tells the two apart. There Gd is trivalent, with its 4f electrons held in the core, so their levels are left out of the gap. Our DFT code has no PAW file of Eu, Gd or Yb with 4f in the core, so VASP calculated these cells. The undoped ones are our DFT code's. The blank's layer has as many cations as this one. What HSE06 adds to the blank is taken from a blank with eight. No cell was tested for whether bonds still join the silica to the hafnia.", "check_against_measurements": "At this dose the method failed its check. With La, Al and Y, mean shifts from the blank were 0.165 V off, where predicting no shift gives 0.166, though the three came out in the measured order. From the stack with no layer, which wasn't the check's zero, they were 0.05 V off. The measured values were interpolated or scaled from other doses, and the other elements and quantities are unchecked at this one. Measured with Dy alone, in other stacks: about −0.25 V from a 1 nm cap, of which an unknown share reached the interface (Van Elshocht et al., Journal of Vacuum Science and Technology B 27, 209, 2009). Measured with Gd alone, in other stacks: about −0.35 V from a cap of unknown dose, though +0.11 V without the gate's silicon overlayer (Caraveo-Frescas et al., Applied Physics Letters, 2012).", "limits": "There is no silicon channel, gate metal or fixed charge, and the layer was put at the interface by hand. The potentials have no explicit long-range electrostatics. PET-MAD's energies favour large dipoles more than r²SCAN's do, so it probably exaggerates differences between layers. The slab's free faces can set its gap. The melt's height is fixed by an assumed volume for each oxide, which the added thickness mostly repeats.", "note": "This is one small glass. Its step scatters from glass to glass by 0.6 to 1.2 V, depending on the layer, so only the mean of many is a prediction. A state's shares are of its weight inside VASP's PAW spheres, and another division would give other shares.", "caution": "Some of these results are doubtful; see the notes after them.", "zero_of_the_shifts": "The blank only adds HfO₂ to HfO₂, which should shift nothing, yet its vacuum step lies 0.21 ± 0.05 V from that of the stack with no layer, for an unknown cause. So the zero of these shifts is unsure by about that much, and those from the blank were mostly more negative than the measured ones.", "threshold_shift_of_all_cells_V": {"mean": -0.305, "standard_error": 0.072, "cells": 127, "mean_from_the_stack_with_no_layer": -0.09}, "r2SCAN": {"vacuum_step_hafnia_less_silica_eV": -1.093, "slab_gap_eV": 3.737, "highest_filled_state_shares": {"Si": 0.0, "O": 0.92, "Hf": 0.08, "Dy": 0.0, "Gd": 0.0}, "lowest_empty_state_shares": {"Si": 0.0, "O": 0.18, "Hf": 0.81, "Dy": 0.0, "Gd": 0.01}, "threshold_shift_V": -1.075, "largest_force_left_eV_per_angstrom": 0.064, "dopants": {"Dy": {"effective_coordination_number": 4.41, "oxygen_bond_angstrom": 2.234, "share_of_its_oxygens_on_Si": 0.56, "share_of_its_oxygens_on_Hf": 0.67}, "Gd": {"effective_coordination_number": 5.48, "oxygen_bond_angstrom": 2.382, "share_of_its_oxygens_on_Si": 0.55, "share_of_its_oxygens_on_Hf": 0.73}}, "Si_O_Si_bridges": 41, "oxygens_on_one_Si": 14, "O_O_bonds": 0}, "structure_from_the_learned_potentials": {"cell_angstrom": [10.5, 10.5, 28.0], "elements": "Si Si O O Si O Si O Si Si O O O O O O Si O O Si O O Si O O O O O Si O O O O Si O O Si Si O O Si O Si Si O O Si Si O O O O O O Si O O O O O O O Si O O Si O Si Si O O Si O O O O O O Hf O Hf O O O Hf O O O O O O O Hf O O Hf O O O Hf O Hf Hf Hf Hf O Hf O Hf Hf O Hf O O O O O Hf O O Hf Hf O O Hf Hf O O O O O O O O O Hf Hf O O O Hf O Hf Hf O O Dy O Dy Gd Gd O O O", "tags": "0101000011100001110111100100111111100110000111000101011000111001111011102221111221112111112212221111212212212112212121122121211112111222112111121111111111", "positions_angstrom": [[4.026, 0.804, 6.043], [8.702, 4.64, 10.25], [7.85, 9.579, 5.196], [7.929, 6.037, 9.869], [6.425, 9.243, 5.954], [7.815, 1.216, 8.41], [9.622, 6.257, 5.872], [5.628, 2.714, 8.69], [4.672, 8.025, 10.735], [2.522, 2.61, 10.41], [2.226, 5.544, 11.887], [0.784, 2.546, 5.352], [5.471, 4.987, 5.403], [0.204, 5.222, 5.171], [9.85, 6.064, 7.49], [5.762, 7.643, 9.58], [6.924, 2.088, 9.452], [4.446, 9.631, 10.76], [6.724, 6.075, 7.464], [6.521, 6.287, 9.069], [9.988, 4.387, 9.32], [3.577, 3.786, 10.144], [2.402, 5.12, 13.417], [9.876, 7.841, 5.525], [8.093, 5.905, 5.362], [10.447, 9.49, 13.792], [2.8, 4.302, 5.291], [1.184, 4.244, 7.364], [6.314, 8.572, 13.186], [6.66, 1.037, 10.699], [1.414, 6.15, 9.337], [2.17, 2.093, 8.93], [4.806, 1.744, 14.541], [4.668, 3.992, 8.985], [5.547, 5.152, 9.636], [3.598, 0.368, 7.576], [8.024, 10.09, 8.32], [1.746, 6.69, 10.856], [5.35, 7.663, 12.198], [4.524, 2.376, 5.886], [1.084, 0.961, 5.655], [5.212, 10.276, 5.57], [9.383, 9.387, 5.766], [7.874, 0.044, 11.192], [9.202, 4.539, 11.776], [3.247, 1.393, 11.216], [1.238, 4.073, 5.752], [2.177, 0.593, 8.365], [4.113, 4.438, 7.544], [3.909, 7.934, 16.182], [6.049, 7.687, 5.556], [3.175, 7.461, 10.577], [2.629, 0.649, 5.174], [8.277, 9.65, 9.871], [5.58, 0.427, 14.985], [6.734, 9.429, 7.556], [9.28, 9.691, 7.372], [1.032, 0.646, 7.242], [7.757, 3.339, 10.017], [1.178, 3.03, 11.128], [0.468, 7.388, 11.555], [10.432, 10.447, 5.073], [4.257, 4.004, 5.986], [4.869, 10.433, 16.376], [9.3, 6.093, 14.666], [2.995, 10.314, 10.975], [2.082, 10.086, 9.622], [0.467, 5.274, 8.384], [1.32, 10.323, 13.472], [7.564, 9.325, 12.321], [2.16, 9.733, 12.227], [6.55, 6.152, 5.869], [5.471, 9.793, 22.115], [7.937, 8.374, 20.772], [2.921, 9.917, 22.228], [0.78, 1.356, 13.296], [2.669, 1.311, 17.05], [1.172, 10.022, 18.298], [10.095, 2.73, 12.215], [10.444, 9.945, 22.271], [9.773, 1.37, 21.918], [9.086, 8.475, 16.31], [0.207, 8.225, 20.213], [0.23, 1.159, 20.226], [9.54, 4.708, 21.785], [3.667, 4.632, 16.337], [7.219, 0.409, 15.303], [0.93, 5.09, 16.452], [6.303, 10.272, 18.566], [0.143, 4.957, 20.185], [3.032, 6.574, 22.156], [7.961, 4.522, 20.601], [4.83, 4.378, 18.015], [0.536, 3.033, 22.065], [8.406, 6.4, 22.246], [6.692, 9.978, 20.545], [5.42, 9.725, 13.852], [1.357, 8.198, 16.511], [5.45, 5.022, 20.034], [2.465, 6.438, 16.712], [5.5, 1.318, 20.309], [4.983, 8.203, 17.995], [4.176, 8.256, 21.666], [1.866, 3.029, 20.539], [7.796, 9.895, 17.197], [2.689, 8.284, 20.252], [1.577, 9.98, 20.622], [3.993, 6.426, 18.188], [4.228, 1.07, 21.919], [0.635, 1.455, 17.675], [3.654, 3.012, 18.872], [9.598, 8.049, 21.823], [0.346, 6.46, 22.127], [5.523, 8.084, 19.999], [2.766, 4.822, 20.311], [6.266, 5.544, 16.432], [5.753, 1.76, 22.927], [4.576, 1.272, 18.282], [8.922, 9.524, 18.732], [8.623, 2.98, 22.627], [6.902, 6.348, 20.728], [10.073, 4.239, 15.142], [8.012, 0.89, 21.197], [8.9, 4.501, 16.778], [4.295, 4.957, 21.82], [8.025, 6.567, 16.322], [3.77, 4.27, 13.654], [1.211, 6.56, 18.463], [5.749, 2.652, 17.522], [3.452, 3.034, 21.989], [9.019, 1.023, 11.797], [9.375, 0.782, 16.908], [0.531, 2.396, 15.854], [5.524, 6.786, 22.102], [2.706, 1.166, 20.397], [1.659, 6.484, 20.558], [10.337, 4.976, 18.147], [3.752, 9.728, 18.415], [5.984, 4.313, 22.607], [9.049, 6.62, 18.167], [2.745, 9.697, 16.598], [6.998, 7.467, 14.156], [10.347, 8.335, 17.999], [6.813, 2.827, 21.687], [1.148, 4.114, 13.777], [2.595, 6.347, 14.49], [9.509, 7.627, 13.104], [0.766, 3.164, 18.643], [9.376, 0.916, 14.767], [4.899, 5.877, 14.797], [2.853, 2.524, 14.995], [6.754, 8.069, 17.113], [2.283, 10.483, 14.77], [9.083, 2.908, 13.989]]}, "structure_after_r2SCAN": {"cell_angstrom": [10.5, 10.5, 28.0], "elements": "Si Si O O Si O Si O Si Si O O O O O O Si O O Si O O Si O O O O O Si O O O O Si O O Si Si O O Si O Si Si O O Si Si O O O O O O Si O O O O O O O Si O O Si O Si Si O O Si O O O O O O Hf O Hf O O O Hf O O O O O O O Hf O O Hf O O O Hf O Hf Hf Hf Hf O Hf O Hf Hf O Hf O O O O O Hf O O Hf Hf O O Hf Hf O O O O O O O O O Hf Hf O O O Hf O Hf Hf O O Dy O Dy Gd Gd O O O", "tags": "0101000011100001110111100100111111100110000111000101011000111001111011102221111221112111112212221111212212212112212121122121211112111222112111121111111111", "positions_angstrom": [[4.026, 0.804, 6.043], [8.716, 4.623, 10.25], [7.85, 9.579, 5.196], [7.939, 6.02, 9.873], [6.425, 9.243, 5.954], [7.815, 1.216, 8.41], [9.622, 6.257, 5.872], [5.628, 2.714, 8.69], [4.689, 8.002, 10.715], [2.532, 2.601, 10.406], [2.246, 5.506, 11.848], [0.784, 2.546, 5.352], [5.471, 4.987, 5.403], [0.204, 5.222, 5.171], [9.85, 6.064, 7.49], [5.775, 7.643, 9.551], [6.923, 2.086, 9.452], [4.472, 9.609, 10.763], [6.724, 6.075, 7.464], [6.538, 6.281, 9.068], [9.999, 4.377, 9.316], [3.587, 3.775, 10.143], [2.42, 5.038, 13.358], [9.876, 7.841, 5.525], [8.093, 5.905, 5.362], [10.472, 9.451, 13.779], [2.8, 4.302, 5.291], [1.184, 4.244, 7.364], [6.366, 8.509, 13.135], [6.673, 1.036, 10.705], [1.405, 6.164, 9.331], [2.175, 2.09, 8.924], [4.881, 1.66, 14.463], [4.673, 3.994, 8.986], [5.548, 5.158, 9.633], [3.598, 0.368, 7.576], [8.024, 10.09, 8.32], [1.757, 6.678, 10.852], [5.394, 7.604, 12.156], [4.524, 2.376, 5.886], [1.084, 0.961, 5.655], [5.212, 10.276, 5.57], [9.383, 9.387, 5.766], [7.889, 0.037, 11.182], [9.22, 4.499, 11.774], [3.253, 1.374, 11.202], [1.238, 4.073, 5.752], [2.177, 0.593, 8.365], [4.113, 4.438, 7.544], [3.974, 7.834, 16.131], [6.049, 7.687, 5.556], [3.191, 7.441, 10.571], [2.629, 0.649, 5.174], [8.284, 9.643, 9.861], [5.628, 0.339, 14.942], [6.734, 9.429, 7.556], [9.28, 9.691, 7.372], [1.032, 0.646, 7.242], [7.764, 3.334, 10.004], [1.185, 3.018, 11.114], [0.491, 7.358, 11.591], [10.432, 10.447, 5.073], [4.257, 4.004, 5.986], [4.883, 10.36, 16.316], [9.356, 5.99, 14.679], [3.019, 10.292, 10.961], [2.098, 10.073, 9.613], [0.467, 5.274, 8.384], [1.348, 10.276, 13.446], [7.576, 9.324, 12.298], [2.199, 9.688, 12.211], [6.55, 6.152, 5.869], [5.558, 9.676, 22.023], [8.024, 8.256, 20.681], [3.009, 9.799, 22.136], [0.82, 1.307, 13.255], [2.709, 1.196, 17.029], [1.228, 9.898, 18.234], [10.117, 2.695, 12.204], [10.532, 9.827, 22.179], [9.86, 1.253, 21.826], [9.155, 8.332, 16.256], [0.295, 8.103, 20.133], [0.318, 1.043, 20.138], [9.627, 4.59, 21.694], [3.732, 4.515, 16.27], [7.261, 0.298, 15.282], [1.01, 4.964, 16.409], [6.374, 10.146, 18.48], [0.244, 4.841, 20.117], [3.12, 6.457, 22.064], [8.048, 4.405, 20.51], [4.902, 4.254, 17.933], [0.624, 2.916, 21.973], [8.493, 6.282, 22.154], [6.78, 9.861, 20.453], [5.448, 9.613, 13.844], [1.431, 8.081, 16.459], [5.544, 4.904, 19.938], [2.529, 6.327, 16.649], [5.588, 1.2, 20.218], [5.044, 8.083, 17.928], [4.263, 8.139, 21.575], [1.953, 2.912, 20.447], [7.872, 9.752, 17.135], [2.776, 8.166, 20.16], [1.665, 9.862, 20.53], [4.052, 6.308, 18.114], [4.315, 0.953, 21.827], [0.691, 1.335, 17.624], [3.732, 2.904, 18.804], [9.685, 7.932, 21.731], [0.433, 6.342, 22.035], [5.595, 7.974, 19.92], [2.854, 4.704, 20.22], [6.34, 5.418, 16.383], [5.841, 1.643, 22.835], [4.632, 1.16, 18.22], [8.986, 9.394, 18.664], [8.711, 2.862, 22.535], [6.989, 6.231, 20.637], [10.128, 4.137, 15.128], [8.099, 0.772, 21.106], [8.976, 4.392, 16.768], [4.383, 4.84, 21.729], [8.102, 6.431, 16.326], [3.786, 4.178, 13.57], [1.287, 6.439, 18.394], [5.787, 2.531, 17.427], [3.539, 2.917, 21.898], [9.047, 1.0, 11.782], [9.446, 0.628, 16.86], [0.55, 2.299, 15.826], [5.612, 6.669, 22.011], [2.793, 1.048, 20.306], [1.747, 6.366, 20.466], [10.43, 4.856, 18.102], [3.818, 9.609, 18.344], [6.071, 4.195, 22.515], [9.133, 6.506, 18.139], [2.799, 9.593, 16.546], [7.101, 7.403, 14.065], [10.417, 8.221, 17.94], [6.9, 2.71, 21.596], [1.149, 4.055, 13.719], [2.63, 6.238, 14.46], [9.548, 7.566, 13.164], [0.847, 3.047, 18.572], [9.397, 0.851, 14.733], [4.974, 5.775, 14.706], [2.915, 2.444, 14.964], [6.828, 7.928, 17.084], [2.306, 10.408, 14.75], [9.122, 2.846, 13.971]]}, "notes_on_the_results": {"known_limit": "Where our DFT code holds a lanthanide's 4f shell in the core, it uses pslibrary's PAW files with an added f projector. That projector was set by agreement with VASP, so a repeat in VASP isn't wholly independent. "}, "run_times": ["melt and quench of 2 cells with the learned potential PET-MAD, 64 runs (154 atoms): 1,922 to 4,210 s each on 4 vCPUs (AMD EPYC, Intel Xeon).", "r²SCAN relaxation in VASP, 128 runs (154 atoms): 624 to 10,352 s each on 16 vCPUs (AMD EPYC, Intel Xeon).", "HSE06 single point in VASP, 4 runs (154 atoms): 999 to 1,909 s each on 16 vCPUs (AMD EPYC, Intel Xeon)."]}